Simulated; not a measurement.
{"formula": "Mg2Ir3Sn2", "space_group": "R-3m", "property": "orbital make-up of the electronic states", "method": {"name": "r²SCAN, with Löwdin's projections of the states", "program": "our DFT code", "known_error": "In our tests on 61 crystals, our DFT code and VASP agreed within 0.05 eV on a centre and 1 point on a share nine times in ten, but another choice of orbitals often changes a share by 10 to 60% of itself, and typically moves a centre by 0.1 eV, or by 0.3 for an early metal's d and 0.7 for a metal's p."}, "notes": ["Our DFT code projects the states on free atoms' orbitals, made orthogonal by Löwdin's method, and our own script averages over energy, so counts and shares are approximate.", "A shell's centre is the mean energy of the middle 80% of its filled states, over all its element's atoms, and its marks are the means around their 10% and 90% points. Its count includes its share of the bonds, so a formally empty shell has one too.", "Energies are from the Fermi level, and states are counted down to −12 eV, or −17 for Sn 5s and Sn 5p. A shell may have gaps between its marks, so its centre is a mean and needn't be a level. Weight in a distant band can pull a mark far out, and the centre too.", "Densities of states are of both spins, and are converged to about 5%, except beside narrow peaks and in dips. Those at the Fermi level are averaged over about 0.1 eV, so beside a steep edge they take in its tail.", "The rest of the states lies in shells that aren't named, such as most elements' outer s, or in no orbital, as between the atoms. Most metals' empty p shells aren't projected on, so their neighbours' counts and shares take in part of that weight.", "These states are calculated without spin–orbit coupling, which would split Ir 5d and Sn 5p."], "structure": {"cell": {"a": 4.511, "c": 21.096}, "sites": [["Mg", "6c", 0, 0, 0.1317], ["Ir", "3a", 0, 0, 0], ["Ir", "6c", 0, 0, 0.2606], ["Sn", "6c", 0, 0, 0.3913]], "relaxed_in": "r²SCAN", "starting_structure": "a calculated one from the Alexandria database"}, "values": {"filled_shells": {"Ir 5d": {"electrons_per_atom": 8.4, "centre_eV": -2.58, "lower_mark_eV": -4.8, "upper_mark_eV": -1.0}, "Sn 5s": {"electrons_per_atom": 1.4, "centre_eV": -8.39, "lower_mark_eV": -10.4, "upper_mark_eV": -3.5}, "Sn 5p": {"electrons_per_atom": 2.9, "centre_eV": -4.08, "lower_mark_eV": -6.9, "upper_mark_eV": -1.0}}, "states_at_the_fermi_level_per_eV_per_atom": 0.49, "mean_states_per_eV_per_atom_in_ranges_from_the_fermi_level": {"−1.5 to 0 eV": 0.77, "−0.3 to 0 eV": 0.42, "0 to 0.3 eV": 0.39, "0 to 1.5 eV": 0.23}, "shares_at_the_fermi_level_percent": {"Ir 5d": 49, "Sn 5p": 24, "Sn 5s": 3, "the rest": 24}, "states_at_the_fermi_level_per_eV_per_atom_of_its_element": {"Ir 5d": 0.56, "Sn 5s": 0.053, "Sn 5p": 0.41}}, "ground_state": {"method": "r²SCAN", "program": "our DFT code", "energy_above_hull_meV_per_atom": 47, "magnetic_order": "none"}, "notes_on_the_results": {"notes": ["Within 1.5 eV of the Fermi level the density of states, per eV and atom and averaged over about 0.1 eV, is highest (1.38) at −1.20 eV. It stays above half of that from −2.63 to −0.88 eV, which reaches beyond those 1.5 eV. Within 1.5 eV of the Fermi level it is lowest (0.15) at +1.20 eV."]}, "run_times": {"this_property": ["Our DFT code, r²SCAN single point with density of states (7 atoms, 9×9×9 k-mesh, 17×17×17 k-mesh for the density of states): 19 s on 16 vCPUs (AMD EPYC)."]}}